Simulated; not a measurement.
{"material": "amorphous Sb₁₈Ge₁₄Te₅₁Se₁₇", "nominal_atomic_percent": {"Ge": 14.0, "Sb": 18.0, "Se": 17.0, "Te": 51.0}, "how_its_cells_were_made": "A learned potential (a NEP) cooled 6 melts of about 100 atoms (starting temperature 1200 K) at 0.7 K/ps, under 0.3 GPa, and another, PET-MAD, annealed them. VASP, in r²SCAN+rVV10 without spin, then relaxed each glass's atoms and volume at 0 K. The melts were cooled under a load, which was chosen to bring six trial glasses near their measured densities. So fast a quench leaves more disorder than a real glass has, and the composition may really crystallise or unmix.", "cell": "Number 2 of 6. One cell's values scatter about the glass's.", "atoms_in_the_cell": {"Ge": 14, "Sb": 18, "Se": 17, "Te": 51}, "structure": {"method": "A learned potential's quench, last relaxed in r²SCAN+rVV10 by our DFT code.", "cubic_cell_side_angstrom": 15.121, "positions_angstrom": {"Ge": [[9.82, 9.55, 4.21], [11.45, 4.37, 7.93], [14.13, 5.5, 5.67], [1.53, 13.1, 10.25], [10.82, 12.04, 6.78], [4.54, 14.3, 4.09], [13.7, 1.62, 6.65], [12.88, 6.71, 1.92], [8.03, 3.47, 0.34], [8.99, 0.61, 14.59], [7.11, 10.6, 12.13], [5.32, 10.57, 0.86], [13.49, 13.64, 4.64], [1.09, 6.94, 14.17]], "Sb": [[14.37, 12.86, 13.23], [4.25, 4.09, 0.41], [5.61, 3.38, 4.09], [7.58, 6.7, 2.19], [13.3, 2.77, 0.85], [8.78, 0.09, 8.41], [2.99, 5.31, 7.2], [12.6, 7.8, 12.95], [6.94, 13.32, 6.29], [1.28, 5.34, 2.91], [9.43, 8.97, 0.04], [12.93, 10.42, 6.82], [3.0, 9.82, 3.38], [3.21, 4.68, 11.69], [14.98, 5.04, 9.85], [4.8, 3.18, 7.99], [6.33, 2.19, 12.05], [0.74, 9.27, 10.28]], "Se": [[9.02, 10.53, 6.26], [8.69, 4.35, 2.45], [12.33, 5.09, 0.13], [14.98, 3.67, 6.99], [14.01, 4.39, 3.52], [9.84, 2.8, 14.08], [2.64, 7.01, 10.08], [6.82, 3.7, 6.32], [2.94, 10.27, 0.84], [14.53, 12.35, 6.35], [14.64, 0.62, 4.68], [9.14, 4.8, 8.34], [7.03, 1.34, 0.68], [0.2, 7.38, 1.27], [12.12, 6.26, 6.63], [6.7, 5.02, 14.33], [4.94, 14.98, 6.34]], "Te": [[8.92, 10.86, 2.16], [13.84, 12.4, 2.36], [4.78, 0.49, 10.36], [10.61, 14.39, 1.0], [5.89, 4.49, 10.27], [1.83, 2.89, 9.93], [3.48, 11.4, 10.21], [13.44, 1.93, 13.14], [4.83, 8.0, 9.19], [0.31, 4.83, 12.76], [10.92, 13.92, 5.0], [3.67, 6.67, 14.46], [5.86, 9.84, 3.29], [5.04, 6.08, 3.34], [6.36, 9.0, 14.17], [11.15, 1.51, 2.44], [5.3, 12.56, 12.85], [3.14, 11.65, 7.31], [0.66, 9.3, 13.13], [14.94, 14.51, 0.85], [1.62, 14.62, 8.11], [12.32, 14.67, 12.46], [3.75, 2.25, 13.4], [11.55, 9.82, 11.36], [14.33, 11.86, 10.38], [8.95, 7.16, 4.62], [6.98, 13.75, 3.42], [3.26, 0.93, 2.61], [1.36, 3.36, 0.84], [4.85, 7.26, 6.4], [2.9, 3.37, 5.07], [2.62, 12.48, 4.34], [9.23, 7.29, 8.91], [11.18, 2.23, 6.44], [2.61, 14.09, 0.81], [5.97, 13.06, 0.37], [10.27, 12.93, 9.16], [10.15, 6.23, 13.08], [6.61, 13.73, 9.56], [14.2, 0.41, 8.89], [9.36, 1.52, 10.77], [9.56, 11.21, 13.39], [12.45, 9.68, 4.15], [12.3, 9.16, 0.39], [8.25, 14.55, 12.35], [8.25, 7.36, 11.45], [12.49, 3.77, 10.27], [5.7, 10.82, 6.85], [1.44, 14.43, 12.46], [0.62, 7.41, 5.44], [13.37, 7.94, 9.82]]}}, "density": {"method": "The volume that VASP's r²SCAN+rVV10 gave after the learned potential's quench.", "known_error": "It was about 4% under the measured density in 32 chalcogenide glasses and films.", "g_per_cm3": 5.31}, "thermal_conductivity": {"method": "Calculated by the harmonic theory of Allen and Feldman, in r²SCAN+rVV10 without spin, by our plane-wave PAW DFT code. That relaxed the cell's atoms again at its volume, to 0.003 eV/Å, and found its force constants by perturbation theory, at 300 eV and Γ. They were interpolated to 4×4×4 wavevectors, with the long-ranged forces of the Born charges. A mode's diffusivity sums its couplings to the others by the heat flux, and we gave that sum's delta function a Gaussian's standard deviation of 0.28 meV, which is four spacings of the lower half of the modes. The modes have Bose–Einstein statistics, and the structure is frozen at every temperature. Anharmonicity, the long free paths of sound waves, any electrons' heat and a film's interfaces are left out.", "known_error": "It usually reads low, and it failed its check on changes. For about 35 chalcogenide glasses and films at room temperature, it gave a median of about 0.75 of the measured value, and 0.6 to 1.15 for eight in ten. Most bulk selenides read about 0.7, as did Ge₂Sb₂Te₅, the best-measured film, while one laboratory's films and two Te-rich glasses mostly read high. It followed the changes among bulk Ge–Ga–Se glasses, but among like tellurides it did worse than assuming none. Other temperatures are unchecked, and many such glasses soften or crystallise below 600 K.", "cautions": ["Some of these results are doubtful; see the notes after them."], "at_300_k_w_per_m_k": 0.128, "along_x_y_and_z_at_300_k_w_per_m_k": [0.126, 0.114, 0.144], "by_temperature_w_per_m_k": {"100 K": 0.121, "150 K": 0.125, "200 K": 0.127, "250 K": 0.128, "300 K": 0.128, "400 K": 0.129, "500 K": 0.129, "600 K": 0.129}, "notes_on_the_results": {"cautions": ["In this cell, some interpolated modes away from Γ are imaginary, and are left out."]}}, "dielectric_response": {"method": "Perturbation theory in r²SCAN+rVV10 by our DFT code, on one shifted k-point, with the ions' part from the harmonic modes at Γ. One soft mode can dominate that part in a cell.", "known_error": "These weren't checked against measurements, and defect levels in a quenched cell's gap can inflate them. In 99 chalcogenide cells the electronic constant was a median 6% above that of a method in VASP, and the static one 9%. In this cell, the program warned that the k-points may be too few for this response.", "electronic_dielectric_constant": 13.9, "static_dielectric_constant": 29.9, "mean_born_charges_e": {"Ge": 2.34, "Sb": 2.74, "Se": -1.91, "Te": -0.97}}, "run_times": ["r²SCAN+rVV10 relaxation, perturbation theory with a field and Allen–Feldman sums in our DFT code (100 atoms): 2,978 s on 16 vCPUs (AMD EPYC)."]}